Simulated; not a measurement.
{"material": "amorphous SiO₂/largely crystalline HfO₂ with an oxide layer of 75% Lu and 25% Gd", "family": "dipole layers between amorphous silica and largely crystalline hafnia", "design": {"dopant": "Lu", "codopant": "Gd", "share": 25}, "added_cations_1e14_per_cm2": {"Gd": 1.81, "Lu": 5.44}, "method": "Learned potentials made this structure. NEP89 quenched the two films, and PET-MAD relaxed them, and then, with every mass set to 25 u, melted the middle of the stack at 5000 K, held it at 3200 K for 4.5 ps, cooled it to 1400 K in 9 ps and then to 100 K, and relaxed it. r²SCAN in VASP at 420 eV (PAW, Γ point, dipole correction) then relaxed it for up to 12 steps, towards 0.12 eV/Å. Atoms tagged 0 stayed where the potentials put them, and those tagged 2 moved as one body. A threshold shift is the vacuum step of a blank, which is the same stack with a layer of HfO₂, less this stack's. The learned potential is poor for open 4f shells, so it melted Y in place of Gd, and only the DFT relaxation tells the two apart. There Gd is trivalent, with its 4f electrons held in the core, so their levels are left out of the gap. Our DFT code has no PAW file of Eu, Gd or Yb with 4f in the core, so VASP calculated these cells. The undoped ones are our DFT code's.", "check_against_measurements": "This method missed its check: for six elements, differences between mean shifts were 0.32 V off, where 0.25 was allowed and predicting no change gives 0.44. That supports a large change's direction, and not its size. The other quantities are unchecked. Measured with Gd alone, in other stacks: about −0.35 V from a cap of unknown dose, though +0.11 V without the gate's silicon overlayer (Caraveo-Frescas et al., Applied Physics Letters, 2012). No measured shift was compared for Lu.", "limits": "There is no silicon channel, gate metal or fixed charge, and the layer was put at the interface by hand. The potentials have no explicit long-range electrostatics. PET-MAD's energies favour large dipoles more than r²SCAN's do, so it probably exaggerates differences between layers. The slab's free faces can set its gap. The melt's height is fixed by an assumed volume for each oxide, which the added thickness mostly repeats.", "note": "This is one small glass. Its step scatters from glass to glass by 0.6 to 1.2 V, depending on the layer, so only the mean of many is a prediction. A state's shares are of its weight inside VASP's PAW spheres, and another division would give other shares.", "zero_of_the_shifts": "The blank only adds HfO₂ to HfO₂, which should shift nothing, yet its vacuum step lies 0.26 ± 0.05 V from that of the stack with no layer, for an unknown cause. So the zero of these shifts is unsure by about that much, and those from the blank were mostly more negative than the measured ones.", "threshold_shift_of_all_cells_V": {"mean": -0.373, "standard_error": 0.072, "cells": 128, "mean_from_the_stack_with_no_layer": -0.108}, "r2SCAN": {"vacuum_step_hafnia_less_silica_eV": 0.555, "slab_gap_eV": 3.603, "highest_filled_state_shares": {"O": 0.91, "Si": 0.0, "Hf": 0.09, "Lu": 0.0, "Gd": 0.0}, "lowest_empty_state_shares": {"O": 0.58, "Si": 0.34, "Hf": 0.0, "Lu": 0.06, "Gd": 0.01}, "threshold_shift_V": -1.01, "largest_force_left_eV_per_angstrom": 0.194, "dopants": {"Gd": {"effective_coordination_number": 5.95, "oxygen_bond_angstrom": 2.323, "share_of_its_oxygens_on_Si": 0.64, "share_of_its_oxygens_on_Hf": 0.36}, "Lu": {"effective_coordination_number": 4.91, "oxygen_bond_angstrom": 2.17, "share_of_its_oxygens_on_Si": 0.58, "share_of_its_oxygens_on_Hf": 0.42}}, "Si_O_Si_bridges": 39, "oxygens_on_one_Si": 17, "O_O_bonds": 0}, "structure_from_the_learned_potentials": {"cell_angstrom": [10.5, 10.5, 30.0], "elements": "O O Si Si Si O O O Si O O Si O O Si O Si O Si Si O O O O O Si O Si O O O O Si O Si Si O O Si O O O O Si O O O O O O Si O O Si O O O O O O Si O Si O Si Si O O O Si Si O O O O O O O Hf O O Hf O Hf O Hf Hf O Hf O Hf Hf O O Hf O O O Hf O O O O O O Hf O O Hf O O Hf O O Hf O Hf O Hf O Hf Hf Hf O Hf O Hf O O O Hf O O O O O O O O O Hf O O Hf O O Lu Lu Lu O O O Lu Lu O Lu Gd O O O Gd O O O", "tags": "11100011100110011011101000011110000000100010011110101111001111101011100022111121112122111221121122212221122111211111211112212211121212112211111211111111111111111111", "positions_angstrom": [[6.421, 0.207, 11.214], [9.513, 0.734, 10.814], [0.286, 6.563, 12.584], [5.177, 0.056, 7.183], [10.236, 8.836, 7.568], [8.065, 0.122, 8.882], [2.622, 2.029, 13.258], [2.67, 10.105, 11.81], [9.704, 1.131, 12.364], [1.141, 4.42, 7.962], [4.697, 5.555, 6.002], [1.978, 1.016, 12.197], [8.462, 8.771, 11.019], [2.021, 5.082, 5.597], [1.091, 3.98, 6.396], [1.057, 7.946, 12.233], [6.819, 0.202, 12.812], [6.965, 6.523, 7.145], [9.025, 9.933, 10.004], [4.996, 3.761, 9.574], [2.069, 5.777, 10.27], [5.476, 10.496, 8.746], [7.963, 6.767, 9.513], [4.266, 1.364, 6.784], [8.49, 2.088, 7.153], [3.159, 6.142, 6.128], [2.283, 10.496, 5.812], [5.576, 0.939, 10.045], [1.304, 5.344, 12.955], [1.661, 1.873, 10.809], [3.405, 3.292, 9.111], [9.384, 10.019, 6.773], [2.674, 8.983, 6.326], [4.204, 9.258, 6.903], [2.622, 1.268, 6.796], [8.585, 3.684, 6.809], [8.774, 4.814, 7.99], [2.877, 6.382, 7.715], [2.773, 1.836, 9.639], [6.706, 0.15, 6.576], [2.934, 7.616, 5.444], [1.292, 8.655, 7.157], [7.372, 6.351, 14.688], [8.154, 0.487, 7.304], [1.854, 2.555, 6.217], [6.607, 9.291, 13.58], [6.011, 2.471, 9.662], [9.724, 2.651, 12.856], [4.771, 4.546, 10.928], [9.471, 7.399, 7.376], [6.653, 5.633, 13.307], [7.084, 4.106, 6.218], [7.222, 6.583, 12.072], [8.988, 6.054, 14.972], [7.007, 4.112, 13.375], [3.661, 7.712, 12.088], [10.009, 3.853, 5.963], [5.543, 4.683, 8.366], [9.203, 7.026, 16.262], [9.746, 6.365, 11.352], [8.342, 7.122, 11.034], [2.749, 8.892, 14.117], [0.28, 0.672, 16.571], [2.164, 1.002, 8.356], [2.446, 8.69, 12.543], [2.068, 5.464, 8.778], [1.872, 0.845, 16.785], [4.016, 1.17, 10.431], [5.075, 6.0, 13.487], [8.352, 6.4, 8.008], [6.032, 5.204, 6.892], [10.206, 9.215, 9.149], [9.294, 3.406, 22.912], [1.788, 10.266, 22.293], [9.308, 1.43, 20.677], [6.193, 1.539, 13.404], [10.029, 3.584, 19.09], [1.577, 5.745, 16.552], [3.23, 8.667, 22.741], [6.829, 1.465, 18.404], [7.7, 4.52, 20.891], [0.586, 7.293, 17.106], [9.872, 8.75, 24.556], [5.793, 3.895, 21.561], [1.818, 1.671, 24.218], [2.999, 1.63, 22.555], [6.164, 0.339, 16.774], [4.916, 5.752, 21.743], [5.898, 3.41, 17.834], [4.048, 3.448, 22.707], [8.605, 1.487, 22.707], [0.474, 0.051, 20.596], [7.441, 6.753, 18.992], [6.729, 4.822, 23.452], [5.842, 0.07, 21.632], [2.76, 3.662, 15.263], [9.685, 7.1, 22.67], [7.131, 7.813, 24.483], [5.856, 6.686, 23.531], [7.892, 0.593, 15.759], [9.799, 10.241, 22.416], [1.423, 3.622, 22.418], [1.899, 8.718, 24.371], [6.742, 2.025, 21.892], [10.49, 6.431, 18.758], [0.545, 6.993, 24.131], [1.642, 6.882, 22.433], [1.712, 1.869, 20.74], [6.285, 7.716, 20.457], [2.269, 5.356, 20.591], [1.811, 5.097, 24.441], [3.182, 1.497, 18.973], [4.243, 10.383, 17.89], [2.09, 10.34, 19.368], [8.73, 2.061, 18.863], [5.282, 3.705, 19.683], [8.638, 5.31, 22.672], [4.857, 7.27, 18.908], [1.086, 3.778, 20.342], [4.511, 7.928, 15.982], [0.872, 6.999, 20.597], [2.942, 5.243, 22.732], [0.43, 3.455, 24.112], [4.241, 1.343, 20.712], [8.301, 8.609, 23.078], [9.814, 1.49, 24.399], [3.587, 8.817, 19.087], [10.114, 5.332, 20.988], [2.212, 8.276, 17.63], [7.298, 10.403, 23.075], [2.99, 4.376, 17.051], [9.835, 5.28, 24.452], [0.019, 8.713, 20.197], [5.315, 8.458, 22.294], [7.369, 6.91, 22.064], [2.763, 8.17, 20.804], [3.86, 6.833, 23.793], [4.226, 0.09, 22.979], [10.313, 1.867, 15.541], [9.461, 4.53, 14.997], [8.737, 5.274, 19.329], [5.267, 9.483, 20.028], [7.865, 3.93, 18.051], [0.606, 10.34, 24.005], [10.026, 0.836, 18.058], [4.91, 5.036, 17.048], [8.447, 9.182, 15.26], [3.392, 5.626, 12.026], [5.965, 7.008, 17.163], [10.467, 9.57, 16.121], [8.463, 0.375, 13.13], [4.713, 0.255, 15.326], [3.025, 9.673, 16.109], [0.834, 3.393, 14.272], [7.514, 9.196, 20.993], [4.865, 8.122, 13.981], [8.052, 2.56, 14.588], [9.815, 6.942, 13.859], [6.272, 2.576, 15.955], [6.93, 8.956, 16.736], [4.485, 2.267, 14.647], [0.588, 0.466, 12.857], [4.126, 2.477, 17.363], [2.197, 3.372, 18.656]]}, "structure_after_r2SCAN": {"cell_angstrom": [10.5, 10.5, 30.0], "elements": "O O Si Si Si O O O Si O O Si O O Si O Si O Si Si O O O O O Si O Si O O O O Si O Si Si O O Si O O O O Si O O O O O O Si O O Si O O O O O O Si O Si O Si Si O O O Si Si O O O O O O O Hf O O Hf O Hf O Hf Hf O Hf O Hf Hf O O Hf O O O Hf O O O O O O Hf O O Hf O O Hf O O Hf O Hf O Hf O Hf Hf Hf O Hf O Hf O O O Hf O O O O O O O O O Hf O O Hf O O Lu Lu Lu O O O Lu Lu O Lu Gd O O O Gd O O O", "tags": "11100011100110011011101000011110000000100010011110101111001111101011100022111121112122111221121122212221122111211111211112212211121212112211111211111111111111111111", "positions_angstrom": [[6.275, 0.291, 11.261], [9.458, 0.79, 10.839], [0.172, 6.873, 12.648], [5.177, 0.056, 7.183], [10.236, 8.836, 7.568], [8.065, 0.122, 8.882], [2.384, 2.452, 13.241], [2.532, 10.441, 11.942], [9.514, 1.371, 12.358], [1.141, 4.42, 7.962], [4.697, 5.555, 6.002], [1.791, 1.348, 12.245], [8.379, 8.848, 10.995], [2.021, 5.082, 5.597], [1.091, 3.98, 6.396], [0.862, 8.291, 12.237], [6.611, 0.444, 12.866], [6.965, 6.523, 7.145], [9.034, 9.973, 10.016], [4.928, 3.848, 9.608], [1.987, 5.894, 10.24], [5.476, 10.496, 8.746], [7.966, 6.79, 9.502], [4.266, 1.364, 6.784], [8.49, 2.088, 7.153], [3.159, 6.142, 6.128], [2.283, 10.496, 5.812], [5.484, 0.98, 10.041], [1.242, 5.689, 12.978], [1.57, 2.068, 10.762], [3.347, 3.373, 9.085], [9.384, 10.019, 6.773], [2.674, 8.983, 6.326], [4.204, 9.258, 6.903], [2.622, 1.268, 6.796], [8.585, 3.684, 6.809], [8.774, 4.814, 7.99], [2.877, 6.382, 7.715], [2.693, 1.914, 9.622], [6.706, 0.15, 6.576], [2.934, 7.616, 5.444], [1.292, 8.655, 7.157], [7.224, 6.684, 14.592], [8.154, 0.487, 7.304], [1.854, 2.555, 6.217], [6.375, 9.565, 13.698], [5.908, 2.532, 9.718], [9.525, 2.925, 12.744], [4.617, 4.714, 10.901], [9.471, 7.399, 7.376], [6.451, 5.903, 13.308], [7.084, 4.106, 6.218], [7.052, 6.693, 11.982], [8.818, 6.412, 14.994], [6.627, 4.352, 13.461], [3.441, 7.994, 12.142], [10.009, 3.853, 5.963], [5.543, 4.683, 8.366], [8.937, 7.38, 16.302], [9.643, 6.512, 11.448], [8.244, 7.212, 11.027], [2.554, 9.202, 14.194], [-0.062, 1.11, 16.553], [2.164, 1.002, 8.356], [2.256, 9.006, 12.617], [2.068, 5.464, 8.778], [1.536, 1.202, 16.616], [3.918, 1.193, 10.362], [4.876, 6.31, 13.47], [8.352, 6.4, 8.008], [6.032, 5.204, 6.892], [10.206, 9.215, 9.149], [8.954, 4.133, 23.016], [1.448, 10.993, 22.397], [9.019, 2.128, 20.746], [5.946, 1.785, 13.394], [9.713, 4.282, 19.206], [1.332, 6.351, 16.722], [2.89, 9.394, 22.846], [6.579, 2.083, 18.477], [7.356, 5.249, 21.017], [0.277, 7.896, 17.201], [9.532, 9.477, 24.661], [5.462, 4.604, 21.662], [1.479, 2.398, 24.322], [2.66, 2.357, 22.659], [5.86, 0.882, 16.925], [4.577, 6.458, 21.849], [5.612, 3.977, 17.911], [3.708, 4.175, 22.812], [8.265, 2.214, 22.812], [0.175, 0.767, 20.735], [7.066, 7.404, 19.138], [6.389, 5.549, 23.557], [5.505, 0.786, 21.753], [2.428, 4.121, 15.321], [9.345, 7.827, 22.775], [6.791, 8.54, 24.587], [5.516, 7.413, 23.636], [7.537, 0.973, 15.788], [9.459, 10.968, 22.521], [1.083, 4.349, 22.523], [1.56, 9.445, 24.476], [6.424, 2.754, 22.006], [10.128, 7.152, 18.876], [0.205, 7.72, 24.236], [1.302, 7.609, 22.537], [1.411, 2.592, 20.864], [5.931, 8.453, 20.586], [1.896, 6.09, 20.685], [1.471, 5.824, 24.545], [2.922, 2.204, 19.15], [3.941, 10.982, 17.965], [1.777, 11.092, 19.456], [8.464, 2.729, 18.922], [5.029, 4.335, 19.758], [8.298, 6.037, 22.777], [4.479, 7.975, 19.069], [0.768, 4.492, 20.443], [4.282, 8.372, 16.022], [0.485, 7.713, 20.731], [2.602, 5.97, 22.837], [0.09, 4.182, 24.217], [3.944, 2.093, 20.862], [7.961, 9.336, 23.182], [9.474, 2.216, 24.504], [3.204, 9.522, 19.216], [9.759, 6.042, 21.096], [1.897, 8.902, 17.733], [6.958, 11.13, 23.18], [2.682, 4.91, 17.083], [9.495, 6.007, 24.557], [-0.289, 9.453, 20.296], [4.975, 9.185, 22.399], [7.024, 7.651, 22.177], [2.39, 8.916, 20.936], [3.52, 7.56, 23.897], [3.886, 0.818, 23.084], [9.992, 2.23, 15.428], [9.281, 4.875, 14.972], [8.391, 5.948, 19.446], [4.855, 10.2, 20.184], [7.538, 4.586, 18.174], [0.266, 11.066, 24.11], [9.705, 1.552, 17.996], [4.602, 5.593, 17.114], [8.027, 9.54, 15.476], [3.258, 5.9, 11.996], [5.578, 7.559, 17.422], [10.013, 9.986, 16.293], [8.253, 0.656, 13.128], [4.465, 0.814, 15.446], [2.852, 10.138, 16.151], [0.608, 3.696, 14.25], [7.149, 9.937, 21.087], [4.633, 8.379, 14.052], [7.832, 2.863, 14.598], [9.737, 7.26, 13.929], [6.031, 3.065, 16.05], [6.577, 9.464, 16.962], [4.313, 2.8, 14.645], [0.414, 0.788, 12.919], [3.826, 3.072, 17.494], [1.901, 4.024, 18.767]]}, "run_times": ["melt and quench of 2 cells with the learned potential PET-MAD, 64 runs (164 atoms): 4,223 to 5,994 s each on 4 vCPUs (AMD EPYC).", "r²SCAN relaxation in VASP, 128 runs (164 atoms): 2,207 to 19,687 s each on 16 vCPUs (AMD EPYC, Intel Xeon).", "HSE06 single point in VASP, 4 runs (164 atoms): 1,446 to 2,193 s each on 16 vCPUs (AMD EPYC)."]}